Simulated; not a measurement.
{"formula": "Ti3Ni2Rh2", "space_group": "C2/m", "property": "orbital make-up of the electronic states", "method": {"name": "r²SCAN, with Löwdin's projections of the states", "program": "our DFT code", "known_error": "In our tests on 61 crystals, our DFT code and VASP agreed within 0.05 eV on a centre and 1 point on a share nine times in ten, but another choice of orbitals often changes a share by 10 to 60% of itself, and typically moves a centre by 0.1 eV, or by 0.3 for an early metal's d and 0.7 for a metal's p."}, "notes": ["Our DFT code projects the states on free atoms' orbitals, made orthogonal by Löwdin's method, and our own script averages over energy, so counts and shares are approximate.", "A shell's centre is the mean energy of the middle 80% of its filled states, over all its element's atoms, and its marks are the means around their 10% and 90% points. Its count includes its share of the bonds, so a formally empty shell has one too.", "Energies are from the Fermi level, and states are counted down to −12 eV, or −17 for Ti 3d. A shell may have gaps between its marks, so its centre is a mean and needn't be a level. Weight in a distant band can pull a mark far out, and the centre too.", "Densities of states are of both spins, and are converged to about 5%, except beside narrow peaks and in dips. Those at the Fermi level are averaged over about 0.1 eV, so beside a steep edge they take in its tail.", "The rest of the states lies in shells that aren't named, such as most elements' outer s, or in no orbital, as between the atoms. Most metals' empty p shells aren't projected on, so their neighbours' counts and shares take in part of that weight."], "values": {"filled_shells": {"Ti 3d": {"electrons_per_atom": 2.9, "centre_eV": -2.54, "lower_mark_eV": -4.7, "upper_mark_eV": -0.5}, "Ni 3d": {"electrons_per_atom": 8.8, "centre_eV": -2.17, "lower_mark_eV": -3.6, "upper_mark_eV": -1.1}, "Rh 4d": {"electrons_per_atom": 8.3, "centre_eV": -3.49, "lower_mark_eV": -4.9, "upper_mark_eV": -1.6}}, "states_at_the_fermi_level_per_eV_per_atom": 0.74, "mean_states_per_eV_per_atom_in_ranges_from_the_fermi_level": {"−1.5 to 0 eV": 0.92, "−0.3 to 0 eV": 0.52, "0 to 0.3 eV": 1.03, "0 to 1.5 eV": 1.14}, "shares_at_the_fermi_level_percent": {"Ti 3d": 57, "Ni 3d": 16, "Rh 4d": 13, "the rest": 14}, "states_at_the_fermi_level_per_eV_per_atom_of_its_element": {"Ti 3d": 0.98, "Ni 3d": 0.42, "Rh 4d": 0.35}}, "structure": {"cell": {"a": 8.12, "b": 3.823, "c": 6.289, "beta": 101.82}, "sites": [["Ti", "2a", 0, 0, 0], ["Ti", "4i", 0.3998, 0, 0.3031], ["Ni", "4i", 0.1358, 0, 0.433], ["Rh", "4i", 0.3043, 0, 0.8579]], "relaxed_in": "r²SCAN", "starting_structure": "a calculated one from the Alexandria database"}, "ground_state": {"method": "r²SCAN", "program": "our DFT code", "energy_above_hull_meV_per_atom": 84, "magnetic_order": "none"}, "notes_on_the_results": {"notes": ["Within 1.5 eV of the Fermi level the density of states, per eV and atom and averaged over about 0.1 eV, is highest (1.85) at −1.35 eV. Within 1.5 eV of the Fermi level it is lowest (0.47) at −0.20 eV."]}, "run_times": {"this_property": ["Our DFT code, r²SCAN single point with density of states (7 atoms, 600 k-points, 3,971-point k-mesh for the density of states): 25 s on 16 vCPUs (AMD EPYC)."]}}